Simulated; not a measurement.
{"formula": "Eu2Sn", "space_group": "P6_3/mmc", "property": "band gap", "method": {"name": "HSE06, without phonons or spin–orbit coupling", "program": "dft", "known_error": "In our tests HSE06 closed several narrow gaps, of up to 0.3 eV, and an optical one of 0.75 eV. A zero can also be false where the real crystal has a lower symmetry."}, "notes": ["The remaining notes are on the crystal's structure and ground state.", "r²SCAN puts Eu's filled 4f levels too high, which narrows the gap of a compound of divalent Eu or closes it, and its volume can be 5% too small.", "r²SCAN can choose the wrong magnetic order in a metal."], "caution": "The crystal's structure or ground state is in some doubt; see the notes after the results.", "values": {"band_gap_eV": 0.0}, "structure": {"cell": {"a": 5.571, "c": 7.193}, "sites": [["Eu", "2a", 0, 0, 0], ["Eu", "2c", "1/3", "2/3", 0.25], ["Sn", "2d", "1/3", "2/3", 0.75]], "relaxed_in": "r²SCAN", "starting_structure": "a calculated one from the Open Quantum Materials Database"}, "ground_state": {"method": "r²SCAN", "program": "dft", "energy_above_hull_meV_per_atom": 0, "band_gap_eV": 0.0, "band_gap_with_spin_orbit_eV": 0.0, "magnetic_order": "ferromagnetic", "kind_of_order_is_decided_in_this_method": false}, "notes_on_the_results": {"notes": ["Neither spin has a gap at the Fermi level in HSE06.", "The remaining notes are on the crystal's structure and ground state.", "The magnetic order is undecided, since the lowest states are too close to rank with confidence.", "Spin–orbit coupling takes the ground state's density of states at the Fermi level from 0.39 to 0.79 per eV per atom. So large a change may come from a sharp peak, and is then unreliable."]}, "run_times": {"this_property": ["HSE06 single point with band energies, 2 runs (6 atoms, 100 k-points, bands at 6 k-points, spin-polarised): 44 to 84 s each on 16 vCPUs.", "PBEsol+U single point, 2 runs (6 atoms, 18 k-points, spin-polarised): 4 s each on 4 vCPUs (AMD EPYC).", "PBEsol+U search for the lowest filling of the orbitals (6 atoms, 18 k-points, spin-polarised, light settings): 6 s on 4 vCPUs (AMD EPYC).", "Together these used 35 vCPU-minutes."]}}